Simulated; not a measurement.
{"formula": "C14H10Cl4", "space_group": "P2_1", "property": "band gap under pressure", "method": {"name": "r²SCAN+rVV10, from cells of slightly less and more volume with the shape and atoms relaxed, at 0 K", "program": "dft", "known_error": "In our tests of r²SCAN on nine mostly stiff crystals without moments, the gap's dE/d ln V was on average 1.0 eV from the measured one and its dE/dP 7 meV per GPa, though a soft crystal's error per GPa can be many times that."}, "notes": ["Its molecules, chains or layers are only weakly bound to one another, so the modulus, and any slope per GPa, is rough.", "The remaining notes are on the crystal's structure and ground state.", "In a crystal of molecules, the gap in r²SCAN+rVV10 was typically 35 to 45% narrower than by G₀W₀ in our tests."], "caution": "Some of these results are doubtful; see the notes after them.", "structure": {"cell": {"a": 6.086, "b": 11.929, "c": 9.336, "beta": 105.54}, "sites": [["C", "2a", 0.0103, 0, 0.0569], ["C", "2a", -0.0037, 0.6679, 0.2472], ["C", "2a", 0.0456, 0.0882, 0.2979], ["C", "2a", 0.0786, 0.9935, 0.9122], ["C", "2a", 0.08, 0.8737, 0.8554], ["C", "2a", 0.0781, 0.5685, 0.2023], ["C", "2a", 0.1166, 0.0748, 0.1692], ["C", "2a", 0.138, 0.5264, 0.6837], ["C", "2a", 0.1425, 0.743, 0.3401], ["C", "2a", 0.1732, 0.4385, 0.9207], ["C", "2a", 0.2478, 0.4516, 0.7939], ["C", "2a", 0.3095, 0.5435, 0.2568], ["C", "2a", 0.3729, 0.7176, 0.3882], ["C", "2a", 0.458, 0.6171, 0.35], ["H", "2a", 0.086, 0.333, 0.1734], ["H", "2a", 0.0788, 0.8217, 0.3703], ["H", "2a", 0.1307, 0.149, 0.3801], ["H", "2a", 0.1828, 0.1893, 0.7946], ["H", "2a", 0.196, 0.5379, 0.5845], ["H", "2a", 0.2528, 0.0247, 0.9318], ["H", "2a", 0.2606, 0.3786, 1.004], ["H", "2a", 0.3796, 0.4667, 0.2252], ["H", "2a", 0.3925, 0.4036, 0.7814], ["H", "2a", 0.3626, 0.097, 0.6101], ["Cl", "2a", 0.1746, 0.8727, 0.6898], ["Cl", "2a", 0.2631, 0.7866, 0.9924], ["Cl", "2a", 0.341, 0.1587, 0.1491], ["Cl", "2a", 0.4395, 0.3159, 0.5074]], "relaxed_in": "r²SCAN+rVV10", "starting_structure": "a measured one from the Crystallography Open Database"}, "values": {"gap_slope_with_pressure_meV_per_GPa": null, "gap_slope_with_log_volume_eV": null, "least_direct_gap_slope_with_log_volume_eV": 0.87, "hydrostatic_bulk_modulus_GPa": 10.3}, "ground_state": {"method": "r²SCAN+rVV10", "program": "dft", "energy_above_hull_meV_per_atom": 177, "band_gap_eV": 3.95, "magnetic_order": "none"}, "notes_on_the_results": {"notes": ["With 2% less and more volume (steps of 0.02 in ln V), and the shape and atoms relaxed, the pressure changes by +0.23 and −0.19 GPa, which is a bulk modulus of 10.3 GPa. Each 1% of volume changes a by 0.29%, b by 0.23% and c by 0.36%, and the angles too.", "The r²SCAN+rVV10 gap changes by −31 meV when squeezed and by +21 meV when stretched. Those make no single slope, as the bottom of the conduction bands moves to another k-point when stretched. The squeezed side alone gives a dE/d ln V of 1.57 eV and the stretched side 1.06, and neither counts as a result.", "The least direct gap changes by −17 meV when squeezed and by +18 meV when stretched, so its dE/d ln V is 0.87 eV and its dE/dP is −84.5 meV per GPa.", "A slope of under 1 eV in the volume is within the method's error, so even its sign is unsure."]}, "run_times": {"this_property": ["r²SCAN+rVV10 relaxation in a fixed cell, 9 runs (56 atoms, 60 k-points): from 50 s (1 step) to 2.6 min (8 steps) on 16 vCPUs (Intel Xeon), summing to 17 min.", "r²SCAN+rVV10 single point with band energies, 3 runs (56 atoms, 20 k-points): from 34 s to 45 s (both of those: bands at 35 k-points) on 16 vCPUs (Intel Xeon), summing to 2.0 min.", "Together these used 5.0 vCPU-hours."]}}